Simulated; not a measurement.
{"formula": "Ba2LaAlTe5", "space_group": "Cmc2_1", "property": "phonon spectrum", "method": {"name": "harmonic phonons by finite displacements in r²SCAN+rVV10", "program": "The DFT code for the forces and phonopy 4.13 for the interpolation, with our own scripts for the force constants and sums", "known_error": "In our tests of r²SCAN on insulators without moments, the highest optical frequency at Γ, without any longitudinal shift, was typically 1.3% from the measured one (91 crystals) and the entropy at 298 K 1.2% (62), with nine in ten within about 6 and 4%, but one soft polar mode was 30% too low."}, "notes": ["The force constants are from frozen waves at 6 distinct wavevectors, on a superlattice that is at least 9 Å across.", "The LO–TO splitting is from Born charges and ε∞ found by perturbation theory with r²SCAN.", "The optical frequencies at Γ are without the shift of the longitudinal modes.", "On a superlattice under 10 Å across the displacements may be off by 5% or more, since it has few of the long waves on which they rest.", "The sums over the modes are given whether or not the crystal survives to each temperature, and leave out anharmonicity and thermal expansion.", "An instability between the calculated wavevectors could be missed, as could a weak one to a uniform strain.", "The Debye temperature is that of a Debye spectrum with the same mean frequency, and can lie far from the usual one, which rests on the sound waves.", "The dispersion's lines are in the reciprocal axes of the conventional cell, and run from Γ up to the wave that doubles the primitive cell. A point with * is interpolated, which is least sure for the lowest branches, and can make a real mode imaginary. At ζ = 0 the longitudinal modes have their shift for that direction. On a superlattice under 10 Å across, a low mode with * can be off by half or more, as one was in our test of HfVGe.", "Wavevectors q are in the reciprocal axes of the conventional cell. After ≡ comes the shortest equivalent one.", "The values leave out spin–orbit coupling.", "The remaining notes are on the crystal's structure and ground state.", "The gap in r²SCAN+rVV10 is typically 20 to 30% too narrow, by our tests.", "With spin–orbit coupling a gap in r²SCAN+rVV10 is usually too narrow, so it needn't be nearer the real one than the gap without."], "structure": {"cell": {"a": 4.556, "b": 20.293, "c": 14.33}, "sites": [["Ba", "4a", 0, 0.1202, 0], ["Ba", "4a", 0, 0.1218, 0.3522], ["La", "4a", 0, 0.2001, 0.6579], ["Al", "4a", 0, 0.442, 0.268], ["Te", "4a", 0, 0.0348, 0.6665], ["Te", "4a", 0, 0.299, 0.0056], ["Te", "4a", 0, 0.3159, 0.3202], ["Te", "4a", 0, 0.3533, 0.6757], ["Te", "4a", 0, 0.4977, 0.9256]], "relaxed_in": "r²SCAN+rVV10", "starting_structure": "a calculated one from the Alexandria database"}, "values": {"has_imaginary_modes": false, "highest_frequency_cm-1": 345, "optical_frequencies_at_gamma_cm-1": [22, 31, 32, 40, 41, 48, 49, 52, 54, 56, 57, 58, 61, 68, 69, 69, 73, 74, 76, 79, 84, 84, 88, 90, 91, 94, 97, 100, 100, 102, 106, 108, 110, 113, 116, 117, 118, 118, 124, 127, 130, 135, 136, 141, 152, 214, 216, 277, 280, 338, 344], "highest_longitudinal_frequency_at_gamma_cm-1": 345, "frequencies_at_zone_boundary_cm-1": {"q = (0, 0, 1/2)": [16, 16, 26, 26, 30, 30, 36, 36, 47, 47, 48, 48, 57, 57, 62, 62, 68, 68, 70, 70, 74, 74, 83, 83, 90, 90, 92, 92, 94, 94, 96, 96, 106, 106, 110, 110, 116, 116, 118, 118, 124, 124, 128, 128, 135, 135, 154, 154, 215, 215, 279, 279, 344, 344], "q = (1, 0, 0) ≡ (0, 1, 0)": [17, 26, 26, 28, 30, 32, 34, 42, 47, 48, 50, 53, 57, 58, 60, 60, 68, 68, 68, 70, 73, 74, 82, 84, 85, 87, 90, 92, 94, 95, 100, 102, 102, 107, 109, 113, 114, 116, 118, 118, 118, 123, 128, 128, 141, 146, 146, 152, 214, 216, 283, 284, 338, 344], "q = (1, 0, 1/2) ≡ (0, 1, 1/2)": [21, 21, 32, 32, 34, 34, 40, 40, 44, 44, 51, 51, 57, 57, 61, 61, 63, 63, 70, 70, 71, 71, 85, 85, 90, 90, 92, 92, 93, 93, 95, 95, 106, 106, 113, 113, 115, 115, 118, 118, 121, 121, 128, 128, 143, 143, 150, 150, 215, 215, 282, 282, 342, 342], "q = (1/2, 1/2, 0)": [39, 42, 46, 48, 50, 52, 55, 55, 57, 59, 61, 64, 69, 69, 71, 71, 73, 75, 76, 77, 80, 81, 82, 83, 87, 90, 90, 93, 100, 101, 104, 107, 109, 111, 111, 114, 115, 115, 119, 120, 125, 125, 127, 128, 132, 133, 142, 144, 256, 257, 261, 267, 320, 321], "q = (1/2, 1/2, 1/2)": [40, 40, 48, 48, 49, 49, 55, 55, 60, 60, 64, 64, 66, 66, 70, 70, 73, 73, 77, 77, 81, 81, 83, 83, 90, 90, 92, 92, 99, 99, 106, 106, 111, 111, 112, 112, 115, 115, 120, 120, 125, 125, 128, 128, 132, 132, 143, 143, 257, 257, 264, 264, 320, 320]}, "dispersion_cm-1": {"(ζ, 0, 0)": {"ζ = 0": [0, 0, 0, 22, 31, 32, 40, 41, 48, 49, 52, 54, 56, 57, 57, 61, 68, 69, 69, 73, 74, 76, 79, 84, 84, 88, 90, 91, 95, 97, 100, 100, 102, 108, 108, 110, 113, 116, 117, 118, 123, 127, 130, 135, 136, 141, 143, 152, 214, 238, 277, 280, 338, 344], "ζ = 1/2*": [39, 42, 46, 48, 50, 52, 55, 55, 57, 58, 62, 64, 67, 68, 71, 73, 74, 74, 76, 77, 80, 81, 82, 83, 87, 90, 91, 93, 100, 101, 104, 107, 108, 111, 112, 113, 115, 115, 119, 120, 125, 125, 127, 128, 132, 133, 142, 144, 256, 257, 261, 267, 320, 321], "ζ = 1": [17, 26, 26, 28, 30, 32, 34, 42, 47, 48, 50, 53, 57, 58, 60, 60, 68, 68, 68, 70, 73, 74, 82, 84, 85, 87, 90, 92, 94, 95, 100, 102, 102, 107, 109, 113, 114, 116, 118, 118, 118, 123, 128, 128, 141, 146, 146, 152, 214, 216, 283, 284, 338, 344]}, "(0, ζ, 0)": {"ζ = 0": [0, 0, 0, 22, 31, 32, 40, 44, 48, 49, 52, 54, 56, 57, 59, 61, 68, 69, 70, 74, 75, 76, 79, 84, 84, 88, 90, 91, 94, 97, 100, 100, 102, 106, 110, 113, 115, 117, 118, 118, 119, 123, 127, 132, 135, 141, 148, 154, 214, 216, 280, 286, 338, 345], "ζ = 1/2*": [11, 15, 22, 25, 28, 35, 37, 40, 48, 49, 49, 55, 57, 58, 60, 62, 65, 68, 70, 70, 75, 76, 80, 84, 85, 88, 89, 93, 95, 95, 100, 101, 102, 106, 109, 113, 115, 116, 118, 118, 119, 123, 128, 129, 140, 142, 148, 153, 214, 216, 281, 285, 338, 345], "ζ = 1": [17, 26, 26, 28, 30, 32, 34, 42, 47, 48, 50, 53, 57, 58, 60, 60, 68, 68, 68, 70, 73, 74, 82, 84, 85, 87, 90, 92, 94, 95, 100, 102, 102, 107, 109, 113, 114, 116, 118, 118, 118, 123, 128, 128, 141, 146, 146, 152, 214, 216, 283, 284, 338, 344]}, "(0, 0, ζ)": {"ζ = 0": [0, 0, 0, 23, 31, 32, 40, 41, 48, 51, 52, 54, 57, 57, 57, 61, 68, 69, 70, 73, 74, 76, 79, 84, 85, 88, 90, 91, 94, 97, 100, 100, 102, 106, 108, 110, 116, 117, 118, 118, 123, 124, 127, 130, 135, 136, 152, 155, 214, 216, 277, 280, 344, 344], "ζ = 1/4*": [8, 14, 16, 22, 33, 33, 37, 39, 45, 51, 51, 51, 56, 59, 59, 61, 68, 68, 69, 73, 73, 74, 81, 84, 87, 89, 92, 92, 93, 96, 97, 99, 105, 106, 109, 111, 116, 117, 118, 118, 124, 124, 127, 130, 135, 135, 153, 155, 215, 216, 278, 280, 344, 344], "ζ = 1/2": [16, 16, 26, 26, 30, 30, 36, 36, 47, 47, 48, 48, 57, 57, 62, 62, 68, 68, 70, 70, 74, 74, 83, 83, 90, 90, 92, 92, 94, 94, 96, 96, 106, 106, 110, 110, 116, 116, 118, 118, 124, 124, 128, 128, 135, 135, 154, 154, 215, 215, 279, 279, 344, 344]}}, "density_of_states": {"bin_width_cm-1": 20, "percent_of_modes": [1, 7, 15, 17, 17, 17, 12, 4, 0, 0, 1, 1, 2, 3, 0, 0, 3, 1]}, "mean_frequency_cm-1": 108, "mean_frequency_by_element_cm-1": {"Ba": 79, "La": 103, "Al": 257, "Te": 91}, "debye_temperature_of_the_mean_frequency_K": 207, "widest_gap_cm-1": 59, "branch_groups": [{"branches": 48, "range_cm-1": [0, 155], "kinetic_energy_percent": {"Te": 61, "Ba": 25, "La": 12}}, {"branches": 4, "range_cm-1": [214, 286], "kinetic_energy_percent": {"Al": 88, "Te": 10}}, {"branches": 2, "range_cm-1": [320, 345], "kinetic_energy_percent": {"Al": 88, "Te": 11}}], "zero_point_energy_meV_per_atom": 20.1, "vibrational_free_energy_meV_per_atom": {"50 K": 18, "100 K": 10, "200 K": -20, "298 K": -62, "600 K": -235, "1000 K": -525}, "vibrational_entropy_J_per_K_mol_atoms": {"50 K": 9.1, "100 K": 21.0, "200 K": 36.3, "298 K": 45.8, "600 K": 63.0, "1000 K": 75.6}, "isochoric_heat_capacity_J_per_K_mol_atoms": {"50 K": 13.7, "100 K": 20.1, "200 K": 23.4, "298 K": 24.2, "600 K": 24.7, "1000 K": 24.9}, "isochoric_specific_heat_at_298_K_J_per_g_K": 0.202, "mean_on_site_force_constant_N_per_m": {"Ba": 57, "La": 101, "Al": 114, "Te": 75}, "rms_displacement_along_one_axis_at_298_K_Å": {"Ba": 0.125, "La": 0.114, "Al": 0.125, "Te": 0.121}, "rms_displacement_along_one_axis_at_0_K_Å": {"Ba": 0.043, "La": 0.039, "Al": 0.057, "Te": 0.042}, "rms_displacement_by_axis_at_298_K_Å": {"Ba": {"a": 0.105, "b": 0.141, "c": 0.126}, "La": {"a": 0.099, "b": 0.124, "c": 0.118}, "Al": {"a": 0.116, "b": 0.123, "c": 0.135}, "Te": {"a": 0.111, "b": 0.124, "c": 0.126}}}, "ground_state": {"method": "r²SCAN+rVV10", "program": "dft", "energy_above_hull_meV_per_atom": 14, "magnetic_order": "none"}, "notes_on_the_results": {"notes": ["The zone's boundary is listed only where a wave doubles the cell. The softest mode there has 59% of its kinetic energy on Te, 25% on Ba and 14% on La, and moves the atoms mostly along b."]}, "run_times": {"this_property": ["r²SCAN+rVV10 single point, 145 runs: from 19 s (18 atoms, 64 k-points) to 3.3 min (36 atoms, 32 k-points) on 16 vCPUs, summing to 3.4 h.", "r²SCAN DFPT permittivity and Born charges with their ground state (18 atoms, 40 k-points, further k-points of its own for the field's response): 4.2 min on 16 vCPUs (Intel Xeon).", "phonopy, phonon spectrum and thermal properties from given force constants (18 atoms): 3 s on 4 vCPUs (AMD EPYC).", "phonopy, phonon density of states from given force constants (18 atoms): 2 s on 4 vCPUs (AMD EPYC).", "phonopy, phonon dispersion from given force constants (18 atoms): 1 s on 4 vCPUs (AMD EPYC).", "Together these used 55 vCPU-hours."]}}